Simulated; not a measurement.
{"formula": "Mg2HfPd3", "space_group": "P4/mmm", "property": "optical response and colour of a metal", "method": {"name": "r²SCAN", "program": "dft", "known_error": "In our tests on 21 metals, its reflectance near 633 nm missed the measured one by 4 percentage points in the median, but by 19 to 28 in copper, TiN and AuAl₂, and in an earlier test by 38 in VN."}, "notes": ["The spectrum is that of independent particles, without local fields or spin–orbit coupling. The free electrons' damping isn't calculated, but taken as 0.1 eV. The transitions between bands are smeared by 0.1 eV, and their lifetimes, which would smooth peaks and dips, are left out.", "A reflectance is a flat surface's at normal incidence, and the colour is that of its mirror reflection in daylight. They and ε are means over polarisations. The film is free-standing and has that mean ε, and the sunlight is AM1.5G. The sphere is far smaller than the wavelength, and a value for a range is a mean over photon energy.", "The lowest plasmon is taken as the first energy at which ε₁ rises through zero with an ε₂ under 2, or under 5 if that zero is sharp. The strongest peak of energy loss can lie far higher. Over 8 eV ε₁ often grazes zero, so the plasmon can be many eV wide, and another zero could have counted. Its energy hasn't been tested against measurement."], "structure": {"cell": {"a": 3.251, "c": 9.553}, "sites": [["Mg", "2g", 0, 0, 0.3408], ["Hf", "1a", 0, 0, 0], ["Pd", "1d", 0.5, 0.5, 0.5], ["Pd", "2h", 0.5, 0.5, 0.1663]], "relaxed_in": "r²SCAN", "starting_structure": "a calculated one from the Alexandria database"}, "values": {"unscreened_plasma_energy_of_free_electrons_eV": 6.01, "least_unscreened_plasma_energy_over_polarisations_eV": 5.82, "polarisation_of_plasmon_and_onset": "none, as they are those of the mean ε", "lowest_plasmon_eV": 12.58, "interband_onset_eV": null, "reflectance_percent": {"450 nm": 46, "550 nm": 50, "633 nm": 57, "650 nm": 59}, "permittivity_at_633_nm": {"ε1": -5.9, "ε2": 9.1}, "interband_ε2": {"0.5 eV": 69, "0.75 eV": 43, "1 eV": 21, "1.25 eV": 14, "1.5 eV": 10, "2 eV": 8.7, "3 eV": 7.3, "5 eV": 8.0}, "plasmonic_quality_−ε1/ε2_at_633_nm": 0.64, "colour_CIELAB": {"L*": 77, "a*": 2, "b*": 5, "C*": 6}, "sunlight_absorbed_by_an_opaque_piece_percent": 33, "daylight_through_a_10_nm_film_percent": 42, "width_of_hyperbolic_range_eV": 0.0, "absorption_of_a_small_sphere_in_water_um2_per_um3": {"400 to 700 nm": 30, "700 to 1350 nm": 5.4}, "mean_interband_ε2_from_800_to_2500_nm": 29}, "ground_state": {"method": "r²SCAN", "program": "dft", "energy_above_hull_meV_per_atom": 18, "magnetic_order": "none"}, "notes_on_the_results": {"notes": ["The free electrons' plasma energy is 6.01 eV (5.8 across c and 6.4 along c). The mean ε₁ first rises through zero at 3.19 eV, but with an ε₂ of 6.6 that is too damped to count as a plasmon. The lowest zero that is sharp, or has little loss, is the plasmon at 12.58 eV.", "Up to 8 eV, the mean ε₂ of the transitions between bands has a local peak of 8.3 at 4.9 eV. It is already over 1 at 0.3 eV, the lowest energy that is looked at, so no onset is given. A clear window, in which it stays under 1 just above the plasmon, is looked for only where the plasmon lies under 5 eV.", "At 633 nm, by axis, ε is −4.2 + 9.0i across c and −9.3 + 9.4i along c. Depending on the polarisation, it reflects 53% across c and 67% along c, a contrast of 14 points.", "Between 0.5 and 5 eV, a small sphere of it in water absorbs with its most prominent peak at 3.09 eV, where its cross-section for each volume is 44 μm² per μm³ and ε is −1.6 + 4.1i for the polarisation that absorbs most. By 5 eV that cross-section has risen further, to 59. The sphere's plasmon needs ε₁ near −3.5 and a small ε₂.", "From 4.24 eV to 5.29 eV, ε₁ is negative for one polarisation and positive for another, and that is the widest of several such stretches. But to count as hyperbolic it has to be larger in size than ε₂ in both, and no such range is 0.05 eV wide. Within that stretch it comes nearest at 4.92 eV, where ε is −1.2 + 7.5i across c and 3.0 + 9.6i along c.", "The remaining notes are on the crystal's structure and ground state.", "The crystal lies 18 meV per atom above another structure of this formula, one built by analogy with a form of Mg₂Pd₃Zn, in space group Cmmm."]}, "run_times": {"this_property": ["r²SCAN single point with independent-particle optics (6 atoms, 588 k-points, 51 empty bands, k·p interpolation between the k-points): 12 min on 4 vCPUs (AMD EPYC)."]}}